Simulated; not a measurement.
{"formula": "CsBi2", "space_group": "Fd-3m", "property": "Bader charges", "method": {"name": "r²SCAN+rVV10, with Bader's analysis of the density", "program": "our DFT code", "known_error": "In our tests on over 100 crystals, our DFT code's and VASP's mean charges of an element differed by 0.01 e in the median, and by about 0.3 e at most, in perchlorates, where our DFT code's match a calculation with all the electrons."}, "notes": ["A Bader charge is not an oxidation state: in a salt it's usually smaller, and in an alloy it also counts how the atoms share the space.", "Our own script averages the atoms' charges, and gives any maximum of the density on a bond between two like atoms of a non-metal or metalloid to those atoms.", "Electrons between the atoms, as in an electride, count as an atom's unless the density has a maximum there.", "The values leave out spin–orbit coupling."], "structure": {"origin_choice": 2, "cell": {"a": 9.688}, "sites": [["Cs", "8a", 0.125, 0.125, 0.125], ["Bi", "16d", 0.5, 0.5, 0.5]], "relaxed_in": "r²SCAN+rVV10", "starting_structure": "a calculated one from the Materials Project"}, "values": {"mean_charges_e": {"Cs": 0.66, "Bi": -0.33}, "mean_basin_volumes_Å3": {"Cs": 36.0, "Bi": 38.8}}, "ground_state": {"method": "r²SCAN+rVV10", "program": "our DFT code", "energy_above_hull_meV_per_atom": 0, "magnetic_order": "none"}, "notes_on_the_results": {"notes": ["The remaining notes are on the crystal's structure and ground state.", "An estimate puts this formula's other structure higher. It rests on a stored DFT result in our DFT code's r²SCAN, shifted by a fit to the scale of our DFT code's r²SCAN+rVV10. Only the shift depends on a structure that a learned potential relaxed."]}, "run_times": {"this_property": ["Our DFT code, r²SCAN+rVV10 single point with Bader charges (6 atoms, 432 k-points): 12 s on 4 vCPUs (AMD EPYC)."]}}